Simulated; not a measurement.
{"formula": "Ba3P2Se8", "space_group": "P2_1/c", "property": "point defect", "of": {"defect": "K on Ba's site", "site": ["Ba", "4e", 0.4231, 0.516, 0.3271]}, "method": {"name": "HSE06 supercell at one k-point, with the atoms held where r²SCAN+rVV10 left them after a search in PBEsol, and corrected for its size", "program": "VASP 6.6.1, with our DFT code for the band gap and the permittivities, and pydefect 0.10.1 for the correction", "known_error": "Only two deep acceptors' levels were checked, which were 0.06 and 0.13 eV deeper than measured; it binds localised holes less deeply than our study in r²SCAN, by up to 2 eV in the widest gaps."}, "notes": ["Only the nearest neighbours are listed, so longer bonds may be left out.", "A shallow level's depth isn't the hybrid's own, since the model takes its mass and permittivity from the study in r²SCAN.", "The remaining notes are on the crystal's structure and ground state.", "The gap in r²SCAN+rVV10 is typically 20 to 30% too narrow, by our tests."], "caution": "The crystal's structure or ground state is in some doubt; see the notes after the results.", "values": {"host_band_gap_eV": 2.04, "stable_charges": [0, -1], "further_charges_may_be_stable": true, "transition_levels": [{"charges": "0/-1", "above_valence_band_eV": 0.07, "below_conduction_band_eV": 1.97, "kind": "shallow acceptor"}]}, "structure": {"cell": {"a": 18.019, "b": 6.888, "c": 12.241, "beta": 89.69}, "sites": [["Ba", "4e", 0.0783, 0.0083, 0.1478], ["Ba", "4e", 0.2545, 0.0682, 0.4719], ["Ba", "4e", 0.4231, 0.516, 0.3271], ["P", "4e", 0.1389, 0.5459, 0.3326], ["P", "4e", 0.3619, 0.0206, 0.1673], ["Se", "4e", 0.0695, 0.716, 0.8975], ["Se", "4e", 0.0908, 0.2309, 0.8927], ["Se", "4e", 0.1248, 0.5472, 0.1537], ["Se", "4e", 0.2486, 0.5856, 0.409], ["Se", "4e", 0.2513, 0.1429, 0.2005], ["Se", "4e", 0.3781, 0.7345, 0.0913], ["Se", "4e", 0.4199, 0.0098, 0.326], ["Se", "4e", 0.421, 0.2345, 0.0646]], "relaxed_in": "r²SCAN+rVV10", "starting_structure": "a calculated one from the Materials Project"}, "ground_state": {"method": "r²SCAN+rVV10", "program": "our DFT code", "energy_above_hull_meV_per_atom": 7, "magnetic_order": "none"}, "notes_on_the_results": {"notes": ["Charges from +1 to −1 were calculated, in a supercell of 104 atoms whose images lie 13.8 Å apart. There, at one mean-value k-point, away from Γ, VASP relaxed ten defect structures with PBEsol, and then, with r²SCAN+rVV10, the best at each charge that the defect held. A relaxation stops, often at its first step in the second functional, once it is predicted to gain under 4 meV more in the first or 8 meV in the second, and that gain is counted. One that runs out of steps may have up to 50 meV left. The size correction (after Kumagai and Oba) uses a static permittivity of 11.2 to 13.6 by axis. Of three sites it is on the one that is lowest at a charge of −1, by 0.11 and 0.16 eV in PBEsol. Its other charges were started only there, and on another site its levels may differ.", "VASP then ran HSE06 on two of the defect's structures and on the perfect cell, with the atoms held. Those are the states that were stable in r²SCAN or might become so, and the hybrid hasn't tested any other charge. The valence-band top is the perfect cell's highest level, moved by r²SCAN's step from its k-point to the true top, and the gap of 2.0 eV is HSE06's by our DFT code.", "As the Fermi level rises through the gap, the defect's charge goes from 0 to −1. (0/−1) is shallow: no deeper state of its hole was found, and a hydrogen-like model with a calculated band mass of 0.75 free-electron masses binds it by roughly 0.066 eV. No positive state was found to be stable in the gap (but no starting structure put a second hole into the first one's distortion).", "Counting from the valence-band top, the study from r²SCAN+rVV10's energies, in the same gap, has (0/−1) at 0.28 eV. That study's energy at a charge of 0 isn't plain r²SCAN's, whose self-interaction tends to spread a carrier. The trapped hole's energy is taken from its orbital, as calculated in the same structure without that carrier.", "At a charge of −1, it has 9 Se at 3.34 to 3.87 Å and 2 P at 3.90 to 4.06 Å, where Ba had 9 Se at 3.33 to 3.75 Å and 2 P at 3.88 to 4.09 Å.", "The remaining notes are on the crystal's structure and ground state.", "Learned potentials relaxed some other structures of this formula and put them higher, and DFT didn't calculate them, so one may still be lower."]}, "run_times": {"this_property": ["Our DFT code, r²SCAN single point, 2 runs (52 atoms): 12 s (8 k-points) and 31 s (30 k-points) on 16 vCPUs (AMD EPYC).", "Our DFT code, r²SCAN single point with band energies, 3 runs (52 atoms): from 19 s (8 k-points, bands at 5 k-points) to 51 s (8 k-points, bands at 32 k-points) on 16 vCPUs (AMD EPYC), summing to 1.7 min.", "Our DFT code, HSE06 single point (52 atoms, 4 k-points): 7.3 min on 32 vCPUs (AMD EPYC).", "Our DFT code, r²SCAN DFPT Γ-point phonons, permittivity and Born charges with their ground state (52 atoms, 12 k-points, further k-points of its own for the field's response): 15 min on 16 vCPUs (AMD EPYC).", "pydefect, finite-size charge corrections, 19 runs: 2 to 5 s each on 4 vCPUs, summing to 50 s.", "Its runs, timed or not, include those on the perfect crystal, and the semilocal search for the defect's structures."]}}